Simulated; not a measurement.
{"material": "amorphous Al₄₅La₃₂Hf₂₃ oxide", "family": "amorphous high-κ oxides", "design": {"base": "Al", "second": "La", "second_percent": 32, "third": "Hf", "third_percent": 23, "fourth": null, "fourth_percent": 0, "nitrogen": 0}, "nominal_atomic_percent": {"Al": 17.21, "Hf": 8.8, "La": 12.24, "O": 61.76}, "method": "One cell of this glass, which learned potentials quenched from the melt and DFT then relaxed. One cell's values scatter about the glass's. Springs kept the hot anions from pairing. So fast a quench leaves more disorder than a real glass has, and the composition may really crystallise or unmix. VASP then calculated the cells in r²SCAN+rVV10 at one k-point, without spin. A cell counts as relaxed if no force is over 0.15 eV/Å. A learned potential proposes how the ions follow a strain or a field, and directions in which it slides are pinned. That can leave one cell's modulus a fifth too high. The moduli are Voigt's averages, an upper bound. Neighbours are counted within 1.32 times the cation's usual distance to its three nearest anions, and their means are over the cations. The mean bond length averages each kind of bond's median. The formation energy is from the elements' crystals and molecules, whose runs had their own cutoff and k-meshes, with no correction. The electrons' responses are plain r²SCAN's. The spectrum is of independent electrons on a finer mesh, with the empty bands raised by HSE06's shift. Tauc's line is fitted where α is 30,000 to 200,000 per cm, and no gap is given where it ends well below the cells' lowest transitions. The index is at 633 nm, from ε∞ in a finite field, with that spectrum's dispersion.", "check_against_measurements": {"summary": "Against measurements on dense films and bulk glasses of oxides and oxynitrides, this method's mean error, and its root-mean-square error in a change, were: density 1% low and 5% (45 cases); Young's modulus 18% low and 21% (29 cases); index 1% high and 3% (34 cases); dielectric constant κ 3% low and 37% (76 cases); Tauc gap 13% low and 23% (31 cases, and 1 with no value). Over amorphous materials of all sorts, they were 1% high and 2% for 50 bond lengths, and 1% high and 13% for 53 coordination numbers. No formation energy or thermal conductivity was compared.", "properties": {"density": {"bar": "met", "least_change_taken_as_resolved": "12%"}, "Young's modulus": {"bar": "missed, with an error in a change of 21% (23% among films), against a bar of 11% and 64% for predicting no change", "least_change_taken_as_resolved": "26%"}, "refractive index": {"bar": "missed, with an error in a change of 4.1% among films, against a bar of 3.5% and 19% for predicting no change", "least_change_taken_as_resolved": "7%"}, "dielectric constant κ": {"bar": "missed, with an error in a change of 37% (45% among films), against a bar of 15% and 90% for predicting no change", "least_change_taken_as_resolved": "57%"}, "Tauc gap": {"bar": "missed, with an error in a change of 23%, against a bar of 9% and 39% for predicting no change", "least_change_taken_as_resolved": "26%"}, "mean bond length": {"bar": "missed, with an error in a change of 2.7% among films, against a bar of 2% and 22% for predicting no change", "least_change_taken_as_resolved": "4%"}, "mean coordination number": {"bar": "missed, with an error in a change of 13% (15% among films), against a bar of 10% and 69% for predicting no change", "least_change_taken_as_resolved": "17%"}}}, "atoms_in_the_cell": {"Al": 18, "Hf": 9, "La": 12, "O": 63}, "density_g_per_cm3": 5.68, "youngs_modulus_gpa": 104.436, "mean_coordination": 5.615, "mean_bond_length_angstrom": 2.155, "formation_energy_ev_per_atom": -3.511, "static_dielectric_constant": 16.031, "refractive_index": 1.886, "tauc_gap_ev": 5.607, "bulk_modulus_gpa": 92.283, "shear_modulus_gpa": 39.819, "electronic_dielectric_constant": 3.473, "hse06_gap_between_levels_at_gamma_ev": 5.11, "failures": [], "structure_from_the_learned_potential": {"cubic_cell_side_angstrom": 11.195, "positions_angstrom": {"Al": [[6.173, 5.436, 8.848], [0.244, 3.592, 3.499], [4.63, 3.291, 10.338], [5.734, 0.005, 10.097], [9.829, 10.638, 1.46], [10.942, 8.728, 5.358], [6.748, 10.847, 6.771], [4.697, 7.939, 9.956], [11.152, 6.579, 3.152], [0.753, 8.42, 0.883], [7.776, 3.613, 7.026], [9.201, 11.118, 4.419], [3.746, 6.676, 7.316], [3.04, 4.298, 7.53], [9.18, 6.012, 8.383], [0.615, 0.404, 6.12], [8.808, 8.662, 7.323], [2.715, 2.392, 5.101]], "Hf": [[8.134, 7.832, 2.539], [1.8, 1.791, 8.811], [2.728, 6.921, 4.632], [6.354, 7.873, 5.138], [10.93, 3.809, 6.496], [8.416, 4.769, 3.66], [11.183, 2.395, 0.679], [9.983, 5.122, 0.405], [4.883, 1.723, 7.753]], "La": [[1.656, 10.219, 3.45], [3.462, 9.81, 6.694], [0.819, 7.207, 8.496], [4.446, 8.662, 1.931], [7.664, 8.778, 10.462], [7.782, 1.976, 1.223], [9.021, 1.129, 8.956], [2.369, 5.712, 1.093], [5.056, 4.522, 4.779], [5.75, 0.128, 3.901], [3.496, 1.785, 1.613], [5.993, 5.538, 1.116]], "O": [[10.517, 0.83, 5.085], [4.083, 7.056, 0.155], [1.501, 1.683, 10.753], [0.664, 4.288, 0.329], [5.273, 0.808, 6.056], [1.071, 5.227, 3.225], [7.399, 4.122, 5.388], [11.079, 6.882, 1.39], [4.049, 8.126, 8.371], [6.911, 6.353, 3.702], [5.771, 9.533, 6.075], [3.967, 3.915, 0.639], [3.616, 10.84, 2.443], [4.921, 5.213, 7.644], [2.166, 8.141, 1.925], [0.233, 9.957, 1.595], [8.759, 7.687, 8.771], [3.835, 2.647, 3.772], [7.896, 7.686, 6.224], [3.769, 2.954, 6.449], [10.472, 8.405, 6.964], [4.731, 6.902, 5.712], [0.287, 0.86, 7.842], [7.696, 0.159, 5.298], [8.376, 5.962, 1.343], [10.069, 4.061, 4.682], [0.742, 7.684, 4.291], [1.137, 3.162, 5.036], [2.25, 0.744, 5.407], [3.94, 6.114, 3.093], [9.964, 3.745, 2.228], [6.71, 9.031, 3.474], [7.442, 0.172, 10.531], [10.145, 5.857, 9.824], [9.979, 0.728, 0.23], [1.092, 8.241, 10.421], [3.585, 3.143, 8.929], [2.372, 7.684, 6.542], [0.988, 2.26, 2.414], [0.986, 9.913, 5.774], [5.837, 1.208, 1.959], [9.437, 3.229, 10.873], [8.924, 0.367, 2.693], [3.478, 8.833, 4.304], [7.003, 3.825, 2.558], [2.606, 5.774, 8.449], [1.358, 3.449, 7.727], [9.374, 2.89, 7.339], [8.937, 9.135, 1.197], [8.242, 10.291, 7.747], [5.22, 9.563, 10.619], [6.795, 2.43, 7.874], [7.734, 5.073, 8.08], [5.795, 11.116, 8.333], [10.43, 5.574, 7.2], [9.475, 6.583, 3.612], [6.192, 6.989, 9.682], [6.037, 4.301, 10.2], [2.905, 5.253, 5.851], [6.615, 7.799, 1.182], [3.168, 0.554, 8.188], [4.943, 1.548, 10.405], [9.729, 9.412, 4.27]]}}, "structure_relaxed_by_dft": {"cubic_cell_side_angstrom": 11.17, "positions_angstrom": {"Al": [[6.171, 5.403, 8.826], [0.24, 3.562, 3.499], [4.622, 3.278, 10.316], [5.723, 11.165, 10.075], [9.791, 10.619, 1.472], [10.9, 8.703, 5.33], [6.722, 10.85, 6.759], [4.704, 7.915, 9.936], [11.132, 6.563, 3.143], [0.728, 8.422, 0.89], [7.767, 3.586, 6.991], [9.168, 11.097, 4.405], [3.733, 6.656, 7.308], [3.029, 4.288, 7.517], [9.156, 6.005, 8.337], [0.613, 0.406, 6.107], [8.763, 8.647, 7.291], [2.727, 2.379, 5.095]], "Hf": [[8.117, 7.821, 2.563], [1.802, 1.779, 8.807], [2.719, 6.909, 4.636], [6.318, 7.855, 5.129], [10.928, 3.816, 6.473], [8.4, 4.755, 3.635], [11.16, 2.391, 0.686], [9.97, 5.121, 0.399], [4.871, 1.726, 7.744]], "La": [[1.667, 10.211, 3.462], [3.477, 9.794, 6.686], [0.81, 7.23, 8.472], [4.432, 8.639, 1.927], [7.664, 8.761, 10.45], [7.763, 1.983, 1.191], [9.023, 1.13, 8.914], [2.365, 5.696, 1.111], [5.054, 4.512, 4.737], [5.751, 0.145, 3.878], [3.478, 1.773, 1.598], [5.987, 5.53, 1.1]], "O": [[10.51, 0.82, 5.036], [4.061, 7.039, 0.147], [1.521, 1.687, 10.754], [0.669, 4.285, 0.323], [5.257, 0.804, 6.042], [1.059, 5.202, 3.22], [7.369, 4.078, 5.353], [11.063, 6.858, 1.38], [4.066, 8.101, 8.35], [6.899, 6.337, 3.707], [5.77, 9.51, 6.083], [3.956, 3.912, 0.633], [3.624, 10.814, 2.439], [4.896, 5.197, 7.644], [2.143, 8.123, 1.925], [0.222, 9.951, 1.634], [8.716, 7.675, 8.737], [3.836, 2.639, 3.757], [7.875, 7.646, 6.196], [3.773, 2.955, 6.433], [10.431, 8.403, 6.942], [4.703, 6.884, 5.709], [0.277, 0.862, 7.824], [7.683, 0.181, 5.301], [8.372, 5.936, 1.376], [10.048, 4.062, 4.669], [0.739, 7.665, 4.284], [1.144, 3.138, 5.024], [2.257, 0.732, 5.408], [3.948, 6.104, 3.082], [9.948, 3.712, 2.22], [6.675, 9.019, 3.475], [7.434, 0.159, 10.503], [10.099, 5.858, 9.795], [9.96, 0.73, 0.25], [1.006, 8.31, 10.384], [3.574, 3.134, 8.91], [2.358, 7.673, 6.534], [0.994, 2.237, 2.419], [0.972, 9.886, 5.758], [5.811, 1.225, 1.926], [9.424, 3.224, 10.844], [8.854, 0.364, 2.688], [3.488, 8.813, 4.295], [6.971, 3.82, 2.543], [2.573, 5.767, 8.435], [1.363, 3.427, 7.705], [9.373, 2.892, 7.304], [8.938, 9.097, 1.202], [8.213, 10.275, 7.727], [5.22, 9.53, 10.604], [6.802, 2.394, 7.844], [7.721, 5.047, 8.041], [5.761, 11.081, 8.315], [10.429, 5.583, 7.176], [9.465, 6.566, 3.612], [6.187, 6.94, 9.689], [6.049, 4.256, 10.173], [2.883, 5.242, 5.851], [6.614, 7.784, 1.191], [3.161, 0.549, 8.166], [4.922, 1.535, 10.366], [9.678, 9.382, 4.244]]}}, "run_times": ["melt and quench on the learned potential PET-MAD-S 1.6 (with VASP's single points, to correct its pressure), 6 runs (102 atoms): 7,310 to 8,682 s each on 4 vCPUs (AMD EPYC).", "r²SCAN+rVV10 relaxation in VASP, 6 runs (102 atoms): 322 to 1,384 s each on 16 vCPUs (AMD EPYC, Intel Xeon).", "r²SCAN response to a field in VASP, 4 runs (102 atoms): 1,237 to 2,569 s each on 16 vCPUs (AMD EPYC, Intel Xeon).", "r²SCAN+rVV10 force constants in VASP, 4 runs (102 atoms): 1,139 to 2,173 s each on 16 vCPUs (AMD EPYC).", "r²SCAN+rVV10 elastic constants in VASP, 6 runs (102 atoms): 1,082 to 4,546 s each on 16 vCPUs (AMD EPYC).", "HSE06 levels in VASP, 4 runs (102 atoms): 302 to 428 s each on 16 vCPUs (AMD EPYC, Intel Xeon).", "r²SCAN optical spectrum in VASP, 4 runs (102 atoms): 592 to 1,239 s each on 16 vCPUs (AMD EPYC)."]}